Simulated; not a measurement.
{"formula": "Pd2Te", "space_group": "I4/mmm", "property": "band gap", "method": {"name": "HSE06, without phonons or spin–orbit coupling, but for the values that name the coupling", "program": "dft", "known_error": "In our tests HSE06 closed several narrow gaps, of up to 0.3 eV, and an optical one of 0.75 eV. A zero can also be false where the real crystal has a lower symmetry."}, "notes": ["The calculation keeps the crystal's symmetry, so it could miss a gap that needs orbitals or charges to order, or atoms to pair."], "structure": {"cell": {"a": 3.617, "c": 8.199}, "sites": [["Pd", "4e", 0, 0, 0.3295], ["Te", "2a", 0, 0, 0]], "relaxed_in": "r²SCAN", "starting_structure": "a calculated one from the Alexandria database"}, "values": {"band_gap_eV": 0.0, "band_gap_with_spin_orbit_eV": 0.0}, "ground_state": {"method": "r²SCAN", "program": "dft", "energy_above_hull_meV_per_atom": 106, "band_gap_eV": 0.0, "band_gap_with_spin_orbit_eV": 0.0, "magnetic_order": "none"}, "notes_on_the_results": {"notes": ["When HSE06 is made self-consistent with spin–orbit coupling, there is still no gap.", "The remaining notes are on the crystal's structure and ground state.", "Another structure of this formula, one from Alexandria in space group Pnma, lies 76 meV per atom below the crystal."]}, "run_times": {"this_property": ["HSE06 single point with band energies (3 atoms, 256 k-points, bands at 4 k-points): 32 s on 16 vCPUs (AMD EPYC).", "HSE06 single point (3 atoms, 256 k-points): 10 s on 16 vCPUs (AMD EPYC).", "r²SCAN+SOC single point with band energies (3 atoms, 512 k-points, with a search for the band edges over many further k-points): 16 s on 4 vCPUs (AMD EPYC).", "HSE06+SOC single point (3 atoms, 256 k-points): 54 s on 16 vCPUs (AMD EPYC).", "Together these used 27 vCPU-minutes."]}}